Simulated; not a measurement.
{"formula": "CsPO2N2H4", "space_group": "P4_32_12", "property": "spin–orbit splittings at the band edges", "method": {"name": "r²SCAN with spin–orbit coupling", "program": "dft", "known_error": "In our tests on 11 semiconductors with no atom heavier than tellurium, r²SCAN's split-off energies were typically 5% under the measured ones (in Carrier and Wei, arXiv:cond-mat/0403409), while its gaps are usually too narrow, and its spin splittings have had only one test against measurement (Sakano et al., arXiv:1205.3005)."}, "notes": ["The bands, and so the gap, were made self-consistent with spin–orbit coupling, with no atom moved.", "The remaining notes are on the crystal's structure and ground state.", "The gap in r²SCAN is typically 20 to 30% too narrow, by our tests."], "structure": {"cell": {"a": 5.603, "c": 15.452}, "sites": [["Cs", "4a", 0.1421, 0.1421, 0], ["P", "4a", 0.6015, 0.6015, 0], ["O", "8b", 0.1354, 0.1458, 0.7931], ["N", "8b", 0.1344, 0.691, 0.1717], ["H", "8b", 0.0173, 0.3726, 0.441], ["H", "8b", 0.2139, 0.2177, 0.6136]], "relaxed_in": "r²SCAN", "starting_structure": "a calculated one from the Materials Project"}, "values": {"r²SCAN_gap_without_the_coupling_eV": 5.39, "r²SCAN_gap_with_the_coupling_eV": 5.39, "valence_top_at": "Γ", "conduction_bottom_at": "Γ", "valence_spin_splitting_meV": 0, "valence_spin_splitting_coefficient_α_eV_Å": "under 0.05", "conduction_spin_splitting_meV": 0, "conduction_spin_splitting_coefficient_α_eV_Å": "under 0.05"}, "ground_state": {"method": "r²SCAN", "program": "dft", "energy_above_hull_meV_per_atom": 0, "magnetic_order": "none"}, "notes_on_the_results": {"notes": ["Without the coupling, the valence edge at Γ has three levels within 253 meV. With it, the second pair of levels there lies 253 meV lower than the first, and the third 253 meV lower. The closest fit to one threefold level has a split-off energy of under 1 meV. That doesn't count as a value, since unrelated levels can fit so small an energy by chance.", "Without the coupling, the conduction edge isn't a threefold level that lies clear of the other bands, so it gets no split-off energy.", "Spins at the valence edge: the band's two branches lie within 1 meV of each other. Near Γ they have no splitting that is linear in k, or one with a coefficient under 0.05 eV Å.", "Spins at the conduction edge: the band's two branches lie within 1 meV of each other. Near Γ they have no splitting that is linear in k, or one with a coefficient under 0.05 eV Å."]}, "run_times": {"this_property": ["r²SCAN+SOC single point with band energies (40 atoms, 16 k-points, with a search for the band edges over many further k-points): 91 s on 16 vCPUs (AMD EPYC)."]}}